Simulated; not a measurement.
{"formula": "MgPdF4", "space_group": "Cmmm", "property": "relaxed structure and formation energy", "method": {"name": "r²SCAN", "program": "dft", "known_error": "On oxides and halides in our tests, it missed measured formation enthalpies by 0.07 eV per atom and volumes by 1% on average. Its competing phases and elements may have used one too. Put on one zero, their energies agreed within 0.13 meV per atom in nine of ten, but about one magnetic run in fifty ended in another state."}, "notes": ["A learned potential took the relaxation's first steps, and DFT finished it. No distortion of lower symmetry was looked for, except any that an order of spins or orbitals brings, so the crystal may be unstable against one.", "The hull is built from a list of measured and predicted phases of these elements, in the same method. Most of those were relaxed by a learned potential and then loosely by DFT, which in a few left the potential's cell as it was.", "In our tests the cohesive energies of 22 transition metals missed by 0.4 eV per atom on average, and a compound carries its elements' errors in proportion.", "A label such as F1 counts that element's sites, in the structure's order.", "The formation energy is relative to hcp Mg, fcc Pd (ferromagnetic in r²SCAN, unlike the real metal; the moments lower that metal by about 10 meV per Pd atom) and F₂ molecules.", "Its gap is called direct or indirect in the zone of the magnetic cell, which is twice as large as the crystal's primitive cell and folds its bands.", "r²SCAN can choose the wrong magnetic order, or give one to a crystal that really has none."], "caution": "Some of these results are doubtful; see the notes after them.", "structure": {"cell": {"a": 6.847, "b": 6.899, "c": 3.179}, "sites": [["Mg", "2a", 0, 0, 0], ["Pd", "2c", 0.5, 0, 0.5], ["F", "4h", 0.1827, 0, 0.5], ["F", "4i", 0, 0.2855, 0]], "relaxed_in": "r²SCAN", "before_relaxation": {"source": "a calculated one from the Alexandria database", "space_group": "Cmmm", "cell": {"a": 6.93, "b": 7.006, "c": 3.231}, "sites": [["Mg", "2a", 0, 0, 0], ["Pd", "2c", 0.5, 0, 0.5], ["F", "4h", 0.1821, 0, 0.5], ["F", "4i", 0, 0.2862, 0]]}}, "values": {"formation_energy_eV_per_atom": -2.59, "energy_above_hull_meV_per_atom": 34, "cohesive_energy_eV_per_atom": 4.14, "band_gap_eV": 2.18, "gap_is_direct": false, "least_direct_gap_eV": 2.23, "density_g_per_cm3": 4.57, "volume_Å3_per_atom": 12.51, "magnetic_order": "antiferromagnetic", "kind_of_order_is_decided_in_this_method": true, "net_moment_μB_per_formula_unit": 0.0, "dimensions_of_bonding": 3, "is_polar": false, "nearest_neighbours_Å": {"Mg–F": 1.97, "Pd–F": 2.17}, "neighbours": {"Mg": "6 F (2 at 1.97 and 4 at 2.02 Å) [MgF₆ octahedron, angles 76 to 104°]", "Pd": "6 F at 2.17 Å [PdF₆ octahedron, angles 86 to 94°]", "F1": "2 Mg at 2.02 Å and 1 Pd at 2.17 Å", "F2": "1 Mg at 1.97 Å and 2 Pd at 2.17 Å"}, "shortest_distances_of_other_pairs_Å": {"Mg–Mg": 3.18, "Pd–Pd": 3.18, "Mg–Pd": 3.77}, "lowest_mixture_of_other_formulas": [{"formula": "MgF2", "space_group": "P4_2/mnm", "share_of_atoms": 0.5, "formation_energy_eV_per_atom": -3.835, "structure_is_from": "the Materials Project"}, {"formula": "PdF2", "space_group": "Pa-3", "share_of_atoms": 0.5, "formation_energy_eV_per_atom": -1.412, "structure_is_from": "the Materials Project"}], "energy_above_that_mixture_meV_per_atom": 34}, "notes_on_the_results": {"notes": ["Through its 6 F, Mg shares edges with 2 Mg, and corners with 8 Pd. Through its 6 F, Pd shares edges with 2 Pd, and corners with 8 Mg.", "The PdF₂ in the mixture lies 2 meV per atom below its usual form, which is in space group P4_2/mnm (COD 2310524).", "Another structure of this formula, one built by analogy with a form of CaPdF₄, in space group I4/mcm, lies 107 meV per atom above the crystal.", "Without a U, the gap in r²SCAN of a compound with moments on an open d shell can be several times too narrow."]}, "run_times": {"relaxation_and_ground_state": ["The learned potential PET-MAD, first guess at the structure, which DFT may not use (6 atoms): 14 s on 4 vCPUs (AMD EPYC).", "r²SCAN single point, 11 runs: from 6 s (6 atoms, 128 k-points, light settings) to 15 s (24 atoms, 32 k-points, spin-polarised, light settings) on 4 vCPUs (AMD EPYC), summing to 1.8 min.", "r²SCAN single point (12 atoms, 256 k-points, spin-polarised): 10 s on 16 vCPUs (AMD EPYC).", "r²SCAN relaxation (6 atoms, 128 k-points, spin-polarised, 6 steps): 9 s on 4 vCPUs (AMD EPYC).", "r²SCAN single point with band energies, 2 runs (12 atoms, 256 k-points, spin-polarised): 12 s (bands at 31 k-points) and 26 s (bands at 131 k-points) on 16 vCPUs.", "Together these used 22 vCPU-minutes."]}}